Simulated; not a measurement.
{"formula": "Ir5Ga6", "space_group": "Immm", "property": "optical response and colour of a metal", "method": {"name": "r²SCAN", "program": "dft", "known_error": "In our tests on 21 metals, its reflectance near 633 nm missed the measured one by 4 percentage points in the median, but by 19 to 28 in copper, TiN and AuAl₂, and in an earlier test by 38 in VN."}, "notes": ["The spectrum is that of independent particles, without local fields or spin–orbit coupling. The free electrons' damping isn't calculated, but taken as 0.1 eV. The transitions between bands are smeared by 0.1 eV, and their lifetimes, which would smooth peaks and dips, are left out.", "A reflectance is a flat surface's at normal incidence, and the colour is that of its mirror reflection in daylight. They and ε are means over polarisations. The film is free-standing and has that mean ε, and the sunlight is AM1.5G. The sphere is far smaller than the wavelength, and a value for a range is a mean over photon energy.", "The lowest plasmon is taken as the first energy at which ε₁ rises through zero with an ε₂ under 2, or under 5 if that zero is sharp. The strongest peak of energy loss can lie far higher. Over 8 eV ε₁ often grazes zero, so the plasmon can be many eV wide, and another zero could have counted. Its energy hasn't been tested against measurement."], "structure": {"cell": {"a": 4.267, "b": 5.867, "c": 12.824}, "sites": [["Ir", "2a", 0, 0, 0], ["Ir", "4i", 0, 0, 0.3269], ["Ir", "4j", 0.5, 0, 0.1606], ["Ga", "4h", 0, 0.2279, 0.5], ["Ga", "8l", 0, 0.2618, 0.1604]], "relaxed_in": "r²SCAN", "starting_structure": "a calculated one from the Alexandria database"}, "values": {"unscreened_plasma_energy_of_free_electrons_eV": 4.61, "least_unscreened_plasma_energy_over_polarisations_eV": 3.34, "polarisation_of_plasmon_and_onset": "along a", "lowest_plasmon_eV": 20.39, "interband_onset_eV": null, "reflectance_percent": {"450 nm": 42, "550 nm": 57, "633 nm": 56, "650 nm": 56}, "permittivity_at_633_nm": {"ε1": 1.0, "ε2": 25}, "interband_ε2": {"0.5 eV": 60, "0.75 eV": 32, "1 eV": 16, "1.25 eV": 15, "1.5 eV": 20, "2 eV": 24, "3 eV": 13, "5 eV": 7.3}, "colour_CIELAB": {"L*": 79, "a*": -2, "b*": 12, "C*": 13}, "sunlight_absorbed_by_an_opaque_piece_percent": 44, "daylight_through_a_10_nm_film_percent": 24, "width_of_hyperbolic_range_eV": 0.0, "absorption_of_a_small_sphere_in_water_um2_per_um3": {"400 to 700 nm": 16, "700 to 1350 nm": 5.9}, "mean_interband_ε2_from_800_to_2500_nm": 25}, "ground_state": {"method": "r²SCAN", "program": "dft", "energy_above_hull_meV_per_atom": 17, "magnetic_order": "none"}, "notes_on_the_results": {"notes": ["The free electrons' plasma energy is 4.61 eV (6.0 along a, 3.3 along b and 4.1 along c). The plasmon is given for light polarised along a, where the crystal conducts best. That polarisation's ε₁ first rises through zero at 1.34 eV, but with an ε₂ of 12 that is too damped to count as a plasmon. The lowest zero that is sharp, or has little loss, is the plasmon at 20.39 eV.", "Up to 8 eV, the mean ε₂ of the transitions between bands has local peaks of 25 at 1.8 eV and 13 at 7.3 eV. For light polarised along a, the ε₂ of the transitions between bands is already over 1 at 0.3 eV, the lowest energy that is looked at, so no onset is given. A clear window, in which it stays under 1 just above the plasmon, is looked for only where the plasmon lies under 5 eV.", "At 633 nm, by axis, ε is −1.2 + 23i along a, 1.9 + 26i along b and 2.3 + 25i along c.", "The absorption of a small sphere of it in water has no strong, clear peak between 0.5 and 5 eV, but rises to 42 μm² per μm³ by 5 eV. The sphere's plasmon needs ε₁ near −3.5 and a small ε₂.", "From 0.91 eV to 1.33 eV, ε₁ is negative for one polarisation and positive for another, and that is the widest of several such stretches. But to count as hyperbolic it has to be larger in size than ε₂ in both, and no such range is 0.05 eV wide. Within that stretch it comes nearest at 1.21 eV, where ε is −7.1 + 11i along a, 12 + 20i along b and −0.78 + 16i along c."]}, "run_times": {"this_property": ["r²SCAN single point with independent-particle optics (11 atoms, 432 k-points, 158 bands, k·p interpolation between the k-points): 2.4 min on 4 vCPUs (AMD EPYC)."]}}